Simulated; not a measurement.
{"property": "capture of carriers at a defect's level", "host": "β-Ga₂O₃", "formula": "Ga2O3", "space_group": "C2/m", "defect": "Zn on a site of Ga next to a vacancy of O", "symbol": "Zn_Ga–v_O", "level": "(0/-1)", "lies_on": "site 2 of Ga's 2 kinds (6 O at a mean 2.00 Å in the crystal) and site 3 of O's 3 kinds (3 Ga at a mean 1.87 Å in the crystal)", "method": "Every value is calculated by DFT, and not measured, in our plane-wave PAW DFT code. Each is under its method's name: the screened hybrid HSE06; DD-r²SCAN, which is r²SCAN with a share of 1/ε∞ = 0.265 of unscreened exact exchange; the middle-range hybrid HISS; or plain r²SCAN, whose gap is too narrow. The cell has 170 sites, on r²SCAN's lattice, with one mean-value k-point and smooth cutoffs centred on 510 eV (HSE06 and HISS) and 540 eV (DD-r²SCAN and r²SCAN). Each charge's start came from a search of many sites, shapes and spins in r²SCAN and HSE06, on an earlier build. HSE06 relaxed those starts. To find two states that a downhill path joins, one charge's structure is then given the other charge and relaxed. Each method relaxed both states at those spins, and followed each along the line through the minima, with closed shells kept unpolarised. Lower electronic states were searched for at both minima's structures, and not at the other points. The points take a looser SCF tolerance than the default, which moved a test's energy by under 0.2 meV. Where the carrier leaves its orbital on the defect, the difference of the two curves is extended as a straight line. Levels have Kumagai and Oba's correction (Phys. Rev. B 89, 195205), and count from that method's own band edges. The ions beyond the cell are added, as a second vibration that a point charge displaces, to the relaxation energies, Huang–Rhys factors, light, barriers and cross-sections. Cross-sections follow Alkauskas, Yan and Van de Walle (Phys. Rev. B 90, 075202), on each method's anharmonic curves. All take HSE06's electron–phonon coupling with the bands within 26 meV of the edge, uncorrected for the cell's charge, and a point charge's Sommerfeld factor at HSE06's harmonic mean mass. That analysis is by our own code. There is no spin–orbit coupling, dispersion term, vibrational entropy or narrowing of the gap by vibrations.", "lab_check": {"result": "This kind missed most of the marks that were set before it was compared with measurements. Only its levels passed. The figures are HSE06's, mostly for Si, Ge and GaN, and no gate oxide or silicon nitride was checked.", "levels": "Passed in HSE06 and DD-r²SCAN, and missed in the other two. 55 of 57 were found, and missed by 0.13 eV on average (10% of the gap), and by up to 0.67. DD-r²SCAN's missed by 0.13, HISS's by 0.18 and r²SCAN's by 0.28. Differences within a host missed by 0.14 eV, which is 90% of their mean size, though those over 0.2 eV had the right sign in 93% of pairs. The only three in oxides (Ga₂O₃ and ZnO) were all about 0.4 eV too shallow (34 to 71% of their depth). HSE06's gaps of GaN and AlN are 8% too narrow, and the other hybrids' 5 to 16% too wide. Oxides' gaps may be further off.", "relaxation_energies": "Missed. 20 were too large by 0.17 eV on average (53% of the measured mean), as an offset and not a factor, and the other hybrids' were larger still. In GaN about 0.07 eV of that comes from how the measured ones are defined. Changes within a host were good to 28%, and those over 0.1 eV had the right sign in 96% of pairs. Ten phonon energies were 37% too low, largely as they leave out the ions beyond the cell.", "light": "Missed. All 16 energies were too low, by 0.45 eV on average (17%; DD-r²SCAN's missed by 12% and HISS's by 11%) and by up to 1.3 in ZnO, though changes over 0.2 eV within a host all had the right sign. Ten widths in GaN were within 11% on average, but their order was unreliable.", "cross_sections": "Missed badly. 30 of 44 got a value. The 16 that release under three times their relaxation energy were off by a median factor of 10, and by up to 10⁵. The other 14 were off by a median factor of about 6,000, and by up to 10¹⁰ or more, nearly all too low, as were all 7 at attractive centres.", "barriers": "Missed. The cross-sections' own had a value for only 11, which missed by 0.02 eV on average, or as much as their size. Of the 16 classical barriers on the curves, 8 were under 0.1 eV, and the rest were 0.12 to 2.3 eV. So a high barrier or a small cross-section here doesn't show that the real capture is slow."}, "known_error": "A random sample, of 69 levels of 25 defects, was repeated in HSE06 in a cell about twice as large, at one k-point. In gaps over 2 eV the levels moved by 0.3% of the gap on average, the relaxation energies by 1.5% of their mean and the barriers by 5% of theirs. In narrower gaps those were 1.3%, 7% and 27%, the last mostly in a few cases. Cross-sections typically moved under twofold, but at worst by over 10⁵ (in Ge). By the later, fuller set of those repeats, about one in nine distances between the minima, and one in seven Huang–Rhys factors, moved by 10% or more. Searching 26 crossings in all coordinates changed their barriers by about 20% of their mean, and lowered 5 by over 0.1 eV. In a small cell, VASP's HSE06 repeated 172 sums of the two relaxation energies to 0.3% of their mean in the wider gaps, and to 0.5% in the narrower. In one more it ended in another electronic state, and was 55% higher. A barrier that rests on an extended curve is rough. Searching 61 defects again, with three times the random moves, found a lower state at 7 of their 183 stable charges (4%).", "definitions": "Q is the mass-weighted distance along the straight line from the higher charge's minimum (x = 0) to the lower's (x = 1). A charge's relaxation energy is its energy at the other's structure above its own minimum. Its phonon energy is from the cell's curvature along Q about that minimum, and its Huang–Rhys factor counts the phonons in its relaxation. A barrier on the curves is the least classical energy at which the two states meet, with the carrier at its band's edge. Tunnelling or a crossing off the line can make a real activation energy far lower, and a repulsive centre's field adds to it. Marcus's is (released − λ)²/4λ, for the mean relaxation energy λ, where the two are within twofold. A capture is inverted if it releases more than the final charge's relaxation energy. Light's energies are vertical ones, between the level and that band's edge. They're given where they lie in the gap and both charges keep the carrier on the defect, and don't show that it glows. A width is at half height, for a Gaussian. It takes one vibration along the line for all those in the cell, and so is narrower than they would give wherever soft and stiff ones both take part. A cross-section is for direct capture by many phonons alone, into one final structure, and is the coefficient over √(3kT/m), with the density-of-states mass. It leaves out capture through excited or hydrogen-like states, other vibrations, Auger capture and light, so a real one can be far larger. The carrier is taken to be in its band, though many oxides trap holes by themselves. A host's atom between the sites, with an empty site beside it, has sometimes just swung aside by about 1 Å, with its bonds whole. A small v is a vacancy.", "notes_with_values_in_HSE06_unless_they_name_another_method": ["In this host HSE06 traps a hole with no defect, about 0.24 eV from its band's edge. So a defect binds one only by as much as its level is deeper than that.", "Some of these results are doubtful; see the notes after them."], "band_gap_eV": {"HSE06": 4.21, "DD-r²SCAN": 5.54, "HISS": 5.39, "r²SCAN": 3.02}, "level_above_valence_band_eV": {"HSE06": 2.28, "DD-r²SCAN": 3.08, "HISS": 2.98, "r²SCAN": 1.44}, "distance_between_the_minima_u½Å": {"HSE06": 3.4, "DD-r²SCAN": 3.51, "HISS": 3.55, "r²SCAN": 3.23}, "longest_move_of_an_atom_Å": {"HSE06": 0.25, "DD-r²SCAN": 0.26, "HISS": 0.26, "r²SCAN": 0.24}, "part_of_each_relaxation_energy_from_ions_beyond_the_cell_eV": 0.3, "states": [{"charge": 0, "net_spin_μB": 1, "structure_in_HSE06": "One Zn lies on a 6-fold site of Ga, with 5 O at 1.97 to 2.16 Å. A 3-fold site of O is empty, 2.10 Å from the Zn.", "relaxation_energy_eV": {"HSE06": 1.22, "DD-r²SCAN": 1.35, "HISS": 1.42, "r²SCAN": 1.03}, "phonon_energy_meV": {"HSE06": 25, "DD-r²SCAN": 25, "HISS": 26, "r²SCAN": 24}, "Huang_Rhys_factor": {"HSE06": 41.0, "DD-r²SCAN": 45.0, "HISS": 47.0, "r²SCAN": 35.0}}, {"charge": -1, "net_spin_μB": 0, "structure_in_HSE06": "One Zn lies on a 6-fold site of Ga, with 5 O at 1.98 to 2.16 Å. A 3-fold site of O is empty, 2.04 Å from the Zn. Of the host's other atoms, these have drawn together: Ga–Ga from 3.04 to 2.52 Å.", "relaxation_energy_eV": {"HSE06": 1.39, "DD-r²SCAN": 1.5, "HISS": 1.57, "r²SCAN": 1.25}, "phonon_energy_meV": {"HSE06": 31, "DD-r²SCAN": 32, "HISS": 32, "r²SCAN": 31}, "Huang_Rhys_factor": {"HSE06": 39.0, "DD-r²SCAN": 42.0, "HISS": 43.0, "r²SCAN": 35.0}}], "electron_capture": {"reaction": "Zn_Ga–v_O(0) + e⁻ → Zn_Ga–v_O(-1)", "centre": "neutral", "energy_released_eV": {"HSE06": 1.93, "DD-r²SCAN": 2.46, "HISS": 2.41, "r²SCAN": 1.59}, "barrier_on_the_curves_eV": {"HSE06": 0.05, "r²SCAN": 0.02}, "Marcus's_barrier_eV": {"HSE06": 0.07, "DD-r²SCAN": 0.19, "HISS": 0.14, "r²SCAN": 0.04}, "emitted_light_eV": {"HSE06": 0.54, "DD-r²SCAN": 0.96, "HISS": 0.84, "r²SCAN": 0.33}, "its_width_at_0_K_eV": {"DD-r²SCAN": 0.55, "HISS": 0.56}, "absorbed_light_that_frees_the_carrier_eV": {"HSE06": 3.15, "DD-r²SCAN": 3.81, "HISS": 3.82, "r²SCAN": 2.62}, "direct_multiphonon_cross_section_at_300_K_cm²": {"HSE06": 3.5e-14, "DD-r²SCAN": 1.9e-15, "HISS": 6.4e-15, "r²SCAN": 7.6e-14}, "its_range_among_the_hybrids_in_decades": 1.3, "in_HSE06": {"coupling_eV_per_u½Å": 0.1, "coupling_taken_at": "Zn_Ga–v_O(-1)", "Sommerfeld_factor_at_300_K": 1.0, "coefficient_at_300_K_cm³_per_s": 7.8e-07, "cross_section_cm²": {"150 K": 2.9e-14, "450 K": 3.9e-14}, "its_activation_energy_near_300_K_eV": 0.01}}, "hole_capture": {"reaction": "Zn_Ga–v_O(-1) + h⁺ → Zn_Ga–v_O(0)", "centre": "attractive", "energy_released_eV": {"HSE06": 2.28, "DD-r²SCAN": 3.08, "HISS": 2.98, "r²SCAN": 1.44}, "barrier_rests_on_an_extended_curve_in": "HSE06 and r²SCAN", "barrier_on_the_curves_eV": {"r²SCAN": 0.06}, "Marcus's_barrier_eV": {"HSE06": 0.18, "DD-r²SCAN": 0.48, "HISS": 0.37, "r²SCAN": 0.02}, "emitted_light_eV": {"HSE06": 1.06, "DD-r²SCAN": 1.73, "HISS": 1.57, "r²SCAN": 0.4}, "its_width_at_0_K_eV": {"HSE06": 0.5, "DD-r²SCAN": 0.52, "HISS": 0.54}, "absorbed_light_that_frees_the_carrier_eV": {"HSE06": 3.67, "DD-r²SCAN": 4.58, "HISS": 4.56, "r²SCAN": 2.69}, "doubts_on_the_cross_section": "An attractive centre often captures much faster through its hydrogen-like states.", "direct_multiphonon_cross_section_at_300_K_cm²": {"HSE06": 1.4e-18, "DD-r²SCAN": 1.2e-22, "HISS": 3.3e-21, "r²SCAN": 5.8e-16}, "its_range_among_the_hybrids_in_decades": 4.1, "in_HSE06": {"coupling_eV_per_u½Å": 0.0012, "coupling_taken_at": "Zn_Ga–v_O(0)", "Sommerfeld_factor_at_300_K": 28.0, "coefficient_at_300_K_cm³_per_s": 8.2e-12, "cross_section_cm²": {"150 K": 7.4e-19, "450 K": 3.1e-18}, "its_activation_energy_near_300_K_eV": 0.04}}, "agreement_between_methods": {"the_level_lies": {"in the gap's upper half": "HSE06, DD-r²SCAN and HISS", "in the gap's lower half": "r²SCAN"}, "the_lower_barrier_on_the_curves_is": {"the electron's": "HSE06, DD-r²SCAN and HISS", "neither, within 0.05 eV or both too high": "r²SCAN"}, "the_electron's_capture_is": {"inverted": "HSE06, DD-r²SCAN, HISS and r²SCAN"}, "the_hole's_capture_is": {"inverted": "HSE06, DD-r²SCAN, HISS and r²SCAN"}, "range_of_λ_among_the_hybrids_as_percent_of_its_mean": 13}, "atoms_in_HSE06": {"orbital_that_takes_the_carrier": "By Löwdin's projections at x = 0.5 and one k-point, which can make like atoms differ, it has 27% on Ga1 (mostly p), 27% on Ga2 (mostly p), 6% on O6 (mostly p) and 6% on O7 (mostly p), and 4% on the half of the atoms that is furthest from the defect.", "bonds_and_near_distances_that_change_most_Å_from_0_to_-1": ["Ga2–Ga1 2.934 → 2.516", "Ga2–Zn1 3.514 → 3.250", "Ga1–Zn1 3.513 → 3.251", "Ga1–O9 1.847 → 1.935", "Ga2–O8 1.846 → 1.935", "Ga2–O7 1.815 → 1.882", "Ga1–O6 1.815 → 1.882", "Ga2–O10 1.840 → 1.895"], "shortest_distances_between_a_vacancy's_neighbours_Å": ["Ga–Ga 2.93 → 2.52 (3.04 in the perfect crystal)", "Ga–Zn 3.51 → 3.25 (3.33 in the perfect crystal)", "Ga–Zn 3.51 → 3.25 (3.33 in the perfect crystal)"], "columns": "atom | place at x = 0, in Å from the defect's middle | move to x = 1, in Å | moments at x = 0 and 1, in μB | Bader charges likewise", "nearest_atoms": ["Zn1 | 1.04 0.00 0.16 | -0.06 0.00 -0.01 | 0.04 0.00 | 1.34 1.33", "Ga1 | -2.09 1.47 -0.47 | 0.13 -0.21 0.03 | 0.27 0.00 | 1.61 1.36", "Ga2 | -2.09 -1.47 -0.47 | 0.13 0.21 0.04 | 0.27 0.00 | 1.61 1.36", "O1 | 1.18 -1.57 -1.02 | 0.05 0.00 -0.01 | 0.01 0.00 | -1.33 -1.33", "O2 | 1.18 1.57 -1.02 | 0.05 0.00 -0.01 | 0.01 0.00 | -1.33 -1.33", "O3 | 2.90 0.00 0.93 | -0.03 0.00 0.00 | 0.00 0.00 | -1.34 -1.35", "O4 | 0.72 -1.57 1.60 | 0.00 0.00 0.01 | 0.01 0.00 | -1.34 -1.34", "O5 | 0.72 1.57 1.60 | 0.00 0.00 0.01 | 0.01 0.00 | -1.34 -1.34", "O6 | -2.48 1.50 -2.24 | 0.00 0.01 0.01 | 0.06 0.00 | -1.32 -1.34", "O7 | -2.48 -1.50 -2.24 | 0.00 -0.01 0.01 | 0.06 0.00 | -1.32 -1.34", "O8 | -3.37 -1.50 0.86 | 0.00 -0.02 0.00 | 0.05 0.00 | -1.33 -1.35", "O9 | -3.38 1.50 0.86 | 0.00 0.01 0.00 | 0.05 0.00 | -1.33 -1.35", "O10 | -1.08 -2.97 -0.16 | 0.01 0.07 0.00 | 0.01 0.00 | -1.33 -1.33", "Ga3 | -2.03 -4.53 -0.45 | 0.01 0.07 0.01 | 0.00 0.00 | 1.98 1.98"]}, "curves_in_HSE06": {"columns": "x | Q in u½Å | the cell's energy in eV above its own minimum, of Zn_Ga–v_O(0) | of Zn_Ga–v_O(-1). Brackets mark a point that the curve leaves out, as one charge's electrons are changing their state there or before it, and a dash one that wasn't obtained.", "points": ["-2.13 | -7.23 | 2.202 | –", "-1.39 | -4.74 | 1.329 | (3.856)", "-0.87 | -2.95 | 0.574 | (2.940)", "-0.40 | -1.36 | 0.129 | 1.936", "0.00 | 0.00 | 0.000 | 1.097", "0.25 | 0.85 | 0.054 | 0.652", "0.50 | 1.70 | 0.222 | 0.305", "0.75 | 2.55 | 0.510 | 0.080", "1.00 | 3.40 | 0.923 | 0.000", "1.33 | 4.54 | 1.678 | 0.163", "1.63 | 5.56 | (2.552) | 0.627", "1.92 | 6.54 | (3.494) | 1.433", "2.20 | 7.50 | – | 2.643"]}, "host_crystal": {"primitive_cell_Å": ["0.0000 3.0398 0.0000", "-1.3888 0.0000 5.6410", "6.1283 -1.5199 0.0022"], "supercell_matrix": [[-2, -2, -1], [-4, 1, 0], [1, -1, -2]], "nearest_image_Å": 12.6, "means_over_directions_in_r²SCAN": {"optical_permittivity": 3.78, "static_permittivity": 11.0, "mean_longitudinal_optical_phonon_meV": 80}, "masses_of_one_band_and_valley_in_HSE06": {"electron": {"density_of_states": 0.27, "harmonic_mean": 0.27}, "hole": {"density_of_states": 3.7, "harmonic_mean": 3.6}}}, "notes_on_the_results": {"notes_with_values_in_HSE06_unless_they_name_another_method": ["This Zn_Ga–v_O(0) lies 0.29 eV above the lowest that was found at that charge, which lies on site 1 of O's 3 kinds (3 Ga at a mean 1.91 Å in the crystal) and site 2 of Ga's 2 kinds (6 O at a mean 2.00 Å in the crystal). The level between the two charges' lowest states, which needs a change of site, is at 2.57 eV from the valence band's edge.", "Zn_Ga–v_O(0) is never the lowest charge (a negative U), by at least 0.59 eV: +1 and -1 are equal at 3.16 eV from the valence band's edge, though their lowest states and its own aren't all on one kind of site."]}, "run_times": ["HSE06 relaxation and search for lower electronic states in our DFT code, 4 runs (169 atoms): 21 to 26 s each on one H100.", "HSE06 in our DFT code: both charges' relaxations, the points of both curves, and the searches for lower electronic states (169 atoms): 174 s on one H100.", "HSE06 relaxation of the perfect supercell, and band edges in the primitive cell, in our DFT code (170 atoms): 19 s on one H200.", "HSE06 electron–phonon couplings with the band edges in our DFT code (169 atoms): 164 s on one H100.", "DD-r²SCAN in our DFT code: both charges' relaxations, the points of both curves, and the searches for lower electronic states (169 atoms): 246 s on one H100.", "DD-r²SCAN relaxation of the perfect supercell, and band edges in the primitive cell, in our DFT code (170 atoms): 17 s on one H200.", "HISS in our DFT code: both charges' relaxations, the points of both curves, and the searches for lower electronic states (169 atoms): 218 s on one H100.", "HISS relaxation of the perfect supercell, and band edges in the primitive cell, in our DFT code (170 atoms): 51 s on one H200.", "r²SCAN in our DFT code: both charges' relaxations, the points of both curves, and the searches for lower electronic states (169 atoms): 1,125 s on 32 vCPUs (AMD EPYC 9755).", "r²SCAN relaxation of the perfect supercell, and band edges in the primitive cell, in our DFT code (170 atoms): 20 s on 32 vCPUs (AMD EPYC)."]}